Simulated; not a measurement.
{"formula": "ZnAl2Te4", "space_group": "I-4", "property": "point defect", "of": {"defect": "Mg on Al's site", "site": ["Al", "2b", 0, 0, 0.5]}, "method": {"name": "HSE06 supercell at one k-point, with the atoms held where r²SCAN+rVV10 left them after a search in PBEsol, and corrected for its size", "program": "VASP 6.6.1, with our DFT code for the band gap and the permittivities, and pydefect 0.10.1 for the correction", "known_error": "Only two deep acceptors' levels were checked, which were 0.06 and 0.13 eV deeper than measured."}, "notes": ["Only the nearest neighbours are listed, so longer bonds may be left out.", "The remaining notes are on the crystal's structure and ground state.", "The gap in r²SCAN+rVV10 is typically 20 to 30% too narrow, by our tests.", "With spin–orbit coupling a gap in r²SCAN+rVV10 is usually too narrow, so it needn't be nearer the real one than the gap without."], "caution": "Some of these results are doubtful; see the notes after them.", "values": {"host_band_gap_eV": 2.44, "stable_charges": [0, -1], "transition_levels": [{"charges": "0/-1", "above_valence_band_eV": 0.09, "below_conduction_band_eV": 2.35, "kind": "shallow acceptor"}]}, "structure": {"cell": {"a": 6, "c": 11.829}, "sites": [["Zn", "2a", 0, 0, 0], ["Al", "2b", 0, 0, 0.5], ["Al", "2c", 0, 0.5, 0.25], ["Te", "8g", 0.2349, 0.2617, 0.6328]], "relaxed_in": "r²SCAN+rVV10", "starting_structure": "a calculated one from the Materials Project"}, "ground_state": {"method": "r²SCAN+rVV10", "program": "our DFT code", "energy_above_hull_meV_per_atom": 0, "magnetic_order": "none"}, "notes_on_the_results": {"notes": ["Charges from +1 to −1 were calculated, in a supercell of 56 atoms whose images lie 12.0 Å apart. There, at one mean-value k-point, away from Γ, VASP relaxed eight defect structures with PBEsol, and then, with r²SCAN+rVV10, the best at each charge that the defect held. A relaxation stops, often at its first step in the second functional, once it is predicted to gain under 4 meV more in the first or 8 meV in the second, and that gain is counted. One that runs out of steps may have up to 50 meV left. The size correction (after Kumagai and Oba) uses a static permittivity of 9.6 to 9.8 by axis. Of two sites it is on the one that is lowest at a charge of −1, by 0.00 eV in PBEsol. Its other charges were started only there, and on another site its levels may differ.", "VASP then ran HSE06 on two of the defect's structures and on the perfect cell, with the atoms held. Those are the states that were stable in r²SCAN or might become so, and the hybrid hasn't tested any other charge. The valence-band top is the perfect cell's highest level, moved by r²SCAN's step from its k-point to the true top, and the gap of 2.4 eV is HSE06's by our DFT code. These values leave out spin–orbit coupling, which narrows the ground state's gap by 0.27 eV.", "As the Fermi level rises through the gap, the defect's charge goes from 0 to −1. (0/−1) is shallow: no deeper state of its hole was found, and a hydrogen-like model with a calculated band mass of 0.61 free-electron masses binds it by roughly 0.089 eV. No positive state was found to be stable in the gap.", "Counting from the valence-band top, the study from r²SCAN+rVV10's energies, in the same gap, has (0/−1) shallow, about 0.089 eV from the valence-band top by a hydrogen-like model.", "At a charge of −1, it has 4 Te at 2.75 Å, where Al had 4 Te at 2.63 Å.", "In HSE06 some of the charge is in a band at a charge of 0, so that state is left out.", "These further numbers aren't settled. A state at a charge of 0 isn't counted, since some of the charge is in a band. If it is counted, then by HSE06's own states, at 0 and −1, (0/−1) lies 0.18 eV above the valence-band top. The energy of so spread a hole depends on the cell. At its one k-point, the perfect crystal's highest filled level lies 0.11 eV below the valence-band top, and the hole gains up to 0.08 eV by exchange with itself.", "A shallow level's depth isn't the hybrid's own, since the model takes its mass and permittivity from the study in r²SCAN. HSE06 often makes so wide a gap too narrow, by a few tenths of an eV or, in the widest, by over 2 eV, so levels may lie further from one edge or both than is given, and one just inside the true gap may be missed."]}, "run_times": {"this_property": ["Our DFT code, r²SCAN single point, 2 runs (7 atoms): 8 s (4×4×4 k-mesh) and 13 s (200 k-points) on 4 vCPUs (AMD EPYC).", "Our DFT code, r²SCAN single point with band energies, 3 runs (7 atoms): from 8 s (5×5×5 k-mesh, bands at 4 k-points) to 15 s (4×4×4 k-mesh, bands at 62 k-points) on 4 vCPUs (AMD EPYC), summing to 37 s.", "Our DFT code, HSE06 single point with band energies (7 atoms, 4×4×4 k-mesh, bands at 2 k-points): 48 s on 16 vCPUs (AMD EPYC).", "Our DFT code, r²SCAN DFPT Γ-point phonons, permittivity and Born charges with their ground state (7 atoms, 75 k-points, 7×7×7 k-mesh for the density and further k-points of its own for the field's response): 44 s on 16 vCPUs (AMD EPYC).", "pydefect, finite-size charge corrections, 8 runs: 2 to 3 s each on 4 vCPUs, summing to 19 s.", "Its runs, timed or not, include those on the perfect crystal, and the semilocal search for the defect's structures."]}}